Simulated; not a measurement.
{"formula": "In2Te3", "space_group": "I4_1md", "property": "point defect", "of": {"defect": "I on Te's site", "site": ["Te", "4a", 0, 0, 0.6119]}, "method": {"name": "HSE06 supercell at one k-point, with the atoms held where r²SCAN+rVV10 left them after a search in PBEsol, and corrected for its size", "program": "VASP 6.6.1, with our DFT code for the band gap and the permittivities, and pydefect 0.10.1 for the correction"}, "notes": ["Charges from +1 to −1 were calculated, in a supercell of 50 atoms whose images lie 12.4 Å apart. There, at one mean-value k-point, away from Γ, VASP relaxed twelve defect structures with PBEsol, and then, with r²SCAN+rVV10, the best at each charge that the defect held. A relaxation stops, often at its first step in the second functional, once it is predicted to gain under 4 meV more in the first or 8 meV in the second, and that gain is counted. One that runs out of steps may have up to 50 meV left. The size correction (after Kumagai and Oba) uses a static permittivity of 8.1 to 9.8 by axis. Of two sites it is on the one that is lowest at a charge of +1, by 0.16 eV in PBEsol. Its other charges were started only there, and on another site its levels may differ.", "Only the nearest neighbours are listed, so longer bonds may be left out.", "The remaining notes are on the crystal's structure and ground state.", "The gap in r²SCAN+rVV10 is typically 20 to 30% too narrow, by our tests.", "With spin–orbit coupling a gap in r²SCAN+rVV10 is usually too narrow, so it needn't be nearer the real one than the gap without."], "caution": "Some of these results are doubtful; see the notes after them.", "structure": {"cell": {"a": 8.071, "c": 12.424}, "sites": [["In", "8b", 0, 0.2342, 0], ["Te", "4a", 0, 0, 0.6119], ["Te", "8b", 0, 0.2385, 0.2251]], "relaxed_in": "r²SCAN+rVV10", "starting_structure": "a calculated one from the Alexandria database"}, "values": {"host_band_gap_eV": 1.92, "stable_charges": [1, -1], "further_charges_may_be_stable": true, "transition_levels": [{"charges": "+1/-1", "above_valence_band_eV": 1.23, "below_conduction_band_eV": 0.68}]}, "ground_state": {"method": "r²SCAN+rVV10", "program": "our DFT code", "energy_above_hull_meV_per_atom": 39, "magnetic_order": "none"}, "notes_on_the_results": {"notes": ["VASP then ran HSE06 on four of the defect's structures and on the perfect cell, with the atoms held. Those are the states that were stable in r²SCAN or might become so, and the hybrid hasn't tested any other charge. The valence-band top is the perfect cell's highest level, moved by r²SCAN's step from its k-point to the true top, and the gap of 1.9 eV is HSE06's by our DFT code. These values leave out spin–orbit coupling, which narrows the ground state's gap by 0.21 eV.", "As the Fermi level rises through the gap, the defect's charge goes from +1 to −1. (+1/−1) lies 1.23 eV above the valence-band top and 0.68 eV below the conduction-band bottom. It takes more than one electron at once, but there the charge 0 lies 0.03 eV higher, so near that a negative U isn't shown.", "Counting from the valence-band top, the study from r²SCAN+rVV10's energies, in the same gap, has (+1/0) at 1.03 eV; (0/−1) at 1.20 eV. That study's energy at a charge of 0 isn't plain r²SCAN's, whose self-interaction tends to spread a carrier. The trapped electron's energy is taken from its orbital, as calculated in the same structure without that carrier. Not all of that study's levels are settled.", "At a charge of +1, it has 2 In at 2.89 Å, where Te had 2 In at 2.75 Å, and lies 0.4 Å off the site. At a charge of −1, it has 1 In at 2.76 Å, where Te had 2 In at 2.75 Å (of which 1 In is now 3.64 Å away), and lies 0.9 Å off the site, and one In atom has moved 1.1 Å off its site.", "With self-interaction taken out, the study in r²SCAN traps an electron 0.88 eV from the conduction-band bottom, at a charge of 0. Methods can differ by half an eV or more on such a carrier, even on one structure.", "At a charge of −1 at least one starting structure didn't settle, or rearranged the whole cell, and is left out.", "The remaining notes are on the crystal's structure and ground state.", "The crystal lies 39 meV per atom above another structure of this formula, one from our own calculations in space group Cc."], "on_the_method": {"known_error": "Twenty donors' levels were 0.13 eV from measured ones on average, but the eight deeper than 0.1 eV were 0.3 off and the worst 1.2."}}, "run_times": {"this_property": ["Our DFT code, r²SCAN single point, 2 runs (10 atoms): 11 s (3×3×3 k-mesh) and 19 s (5×5×5 k-mesh) on 4 vCPUs (AMD EPYC).", "Our DFT code, r²SCAN single point with band energies, 2 runs (10 atoms, 3×3×3 k-mesh): 14 s (bands at 8 k-points) and 30 s (bands at 37 k-points) on 4 vCPUs (AMD EPYC).", "Our DFT code, HSE06 single point with band energies (10 atoms, 3×3×3 k-mesh, bands at 1 k-point): 50 s on 16 vCPUs (AMD EPYC).", "Our DFT code, r²SCAN single point with band energies (10 atoms, 75 k-points, bands at 4 k-points): 13 s on 4 vCPUs (AMD EPYC).", "Our DFT code, r²SCAN DFPT Γ-point phonons, permittivity and Born charges with their ground state (10 atoms, 75 k-points, further k-points of its own for the field's response): 72 s on 16 vCPUs (AMD EPYC).", "pydefect, finite-size charge corrections, 17 runs: 2 to 4 s each on 4 vCPUs, summing to 46 s.", "Its runs, timed or not, include those on the perfect crystal, and the semilocal search for the defect's structures."]}}